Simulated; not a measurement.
{"film": "amorphous In–Ga oxide (In:Ga = 3:1)", "defect": "a doubly ionised oxygen vacancy", "series": "Oxygen vacancies in whole cells of amorphous In–Ga–Zn oxides, from film to film", "method": "Plane-wave PAW DFT in our DFT code, at the one k-point (¼, ¼, ¼) and at the film's own fixed lattice. r²SCAN found the structures, with the middle of a smooth cutoff at 330 eV in the searches and then at 540 eV. HSE06, DD-PBE0 and HISS are single points at those structures, at 510 eV. DD-PBE0 has 1/ε∞ = 0.255 of exact exchange, by the film's calculated ε∞, and HISS is a double range-separated hybrid. An even number of electrons was relaxed without spin, and then tested for a lower magnetic state in r²SCAN, but not in the hybrids. \"HSE06, relaxed\" has each structure converged again in HSE06. The search alone was at the k-point (½, ½, ½). A site is named by the metals about its O in the perfect film. A vacancy's site is the O's place that is left over when all O are matched to those by the least movement. The vacancy was relaxed at every O, and again with each near O halfway into it. Further starts came from a learned potential, which relaxed nine hard shakes at every O, and annealed the 16 lowest sites for 16 ps at up to 900 K. The neutral vacancy was relaxed at every O and about the lowest ionised forms, with metals drawn together, but had no anneal of its own, which may raise the level. A neutral form counts only if it keeps its electrons, though one that gives them to the conduction band may lie lower. A minimum or a hop wasn't kept if its atoms that move over 0.5 Å (16 or more, for a neutral form) form a chain across the cell, and so join their own images. A glass can relax for good when it's disturbed. So at low or limiting minima the defect was undone and the film relaxed, and any gain of over 0.05 eV was added back there, and at each minimum that is nearer to that film than to the first. That test can miss a gain, so a low site may still owe some of its depth to one. It can also find a gain that a form hadn't taken, which puts that form too high. A vacancy's O was put back in its own place and in other holes, 24 of them for the lowest sites. A minimum's chain across the cell was counted from the first film. But once the search had ended, up to two refused minima of charge +2 were tested further, if they lay over 0.05 eV under the lowest and had no chain as counted from a film that had relaxed for good. Each was kept if it stayed that low after more tests for a gain, and also after allowing for its change against plain vacancies in a cell four times as large. A gain that those tests found was also added back at any kept minimum that is nearer to its film than to every earlier one. The table's energies are r²SCAN single points at 540 eV on the search's structures. An O's lowest minimum may also be one that the search for hops came upon, and the low sites were searched hardest. The cell's lowest were relaxed again at 540 eV. A linear fit of ours, of the hybrids' energies to interatomic distances, then picked any further minima of charge +2 that a hybrid might put under the lowest, and up to three of those were converged too. One was passed over if it lay in another relaxed film, or if its own or a neighbour's undoing showed a gain in r²SCAN, or by that fit one of over half its depth in a hybrid. No value is the fit's. A formation energy has the Fermi level at the same method's conduction edge, with the atoms at rest, counts O from ½O₂ and H from ½H₂, and has Kumagai and Oba's correction for a charge's images, as the mean over the cell's converged structures at that charge. The level is the Fermi level at which the lowest forms that were found at the two charges tie, wherever they lie in the cell. It's counted from that edge, so one in the gap is negative. Lengths, charges and harmonic wavenumbers are r²SCAN's. In, Ga and Zn count as bonded to O within 2.65, 2.35 and 2.5 Å, and to H within 2.45, 2.2 and 2.25. A bond to O is broken or made if it passes that by 0.15 Å on both sides.", "film's_making": "The film is modelled by 8 cubic, periodic and stoichiometric cells of 180 atoms, with no surface and no hydrogen of their own. A learned potential cooled each from a melt, at 10 K/ps from 1,900 to 700 K, at no pressure. r²SCAN relaxed the cells to zero pressure, though a cube keeps a shear stress of about 1 GPa, and aged them: it put a vacancy (neutral, and +2) or a proton at each O, or a hydride beside each metal atom, relaxed, undid that and relaxed again, and kept any form that was over 0.04 eV lower with no O–O or metal–metal bond. A wider search can still find lower ones. A sputtered or ALD film isn't made so, and its structure may differ.", "known_errors": "In six cells of different compositions, r²SCAN's search for the ionised vacancy went on with more starts at every O, about 65% more hops and a longer anneal at 1,000 K, which lowered the lowest site in two, by 0.05 and 0.15 eV (2 and 10% of the long-range barrier). None of those cells was of lowered density. A minimum that is nearer to several relaxed films than to the first takes the greatest of their gains, which may be too much. At the search's own sites every method takes r²SCAN's gain, which the lowest has in about a third of the cells. Some of a site's depth in a hybrid may be a gain of the film's that r²SCAN lacks. The remaining tests were of defects at single sites in such films. Forms in five compositions were relaxed again in cells eight times as large, in r²SCAN at the lower cutoff and with no new search. Some bare vacancies then gave their electrons to the band, and fell by 0.4 to 1.5 eV (30% of r²SCAN's gap or more), so the small cell can hold forms that a film wouldn't. They were all three neutral ones whose filled level lay within 0.3 eV of the conduction edge, three of 13 from there to 0.7, and seven of nine at +1 within 0.6, but none of 13 deeper forms. With electrons kept at the defect, 39 levels moved by 0.05 eV (root mean square; 4% of that gap), and 81 formation energies by 0.06, but 20 others, in which more than five atoms move over 0.5 Å, by 0.18 (15%). At the same structures, 16 r²SCAN levels differed in VASP by 0.04 eV, and 40 formation energies by 0.07 (root mean squares; 3 and 5% of the gap). From each method's conduction edge, 29 levels lay on average 0.57 eV higher in r²SCAN than in the RPA with G₀W₀'s edge, and 0.40 higher in HSE06 (19 and 14% of G₀W₀'s gap). DD-PBE0's and HISS's differed from the RPA's by 2 and 5% of it (root mean squares), though their gaps are 17% wider.", "lab_check": "We found no measured thermodynamic level or formation energy of this defect in an amorphous film, so those and their trends with composition are unchecked. In crystalline ZnO, each method makes the vacancy deep, with no stable +1 charge, as is observed. Its filled level's depth there was 32% (1.0 eV) less than its absorption peak's energy in HSE06, which misses our bar of 0.8 eV, and 9 to 11% less in DD-PBE0 and HISS. With no bar set, 53 neutral vacancies' filled levels in amorphous InGaZnO₄ were compared with the mean optical depths of states in two sorts of transistor, which were put down to vacancies only by comparison with DFT. On average HSE06's were 17 and 31% too shallow, DD-PBE0's 36 and 13% too deep, and HISS's within 15%. HSE06's gap of amorphous InGaZnO₄ is 21% under measured ones, and DD-PBE0's and HISS's are 8 to 9% over.", "cell": {"name": "cell 7", "atoms": "In54 Ga18 O108", "side_Å": 13.26, "film's_density_g/cm³": 6.51, "defects_per_cm³": "4e+20"}, "table_in_r²SCAN": {"columns": "the O that was taken out and its metals; after a plain relaxation, the O whose place is vacant, the furthest move of an atom in Å and the energy; and the energy of the lowest minimum that was found with the first O's place vacant. Energies are in eV, over the table's lowest.", "rows": ["72 In4 72 1.0 1.79 1.78", "73 InGa2 73 1.4 0.86 0.83", "74 In2Ga 74 1.4 0.70 0.70", "75 In3Ga 75 1.0 2.12 2.11", "76 In3Ga 76 1.0 1.60 1.60", "77 In3Ga 77 1.1 1.87 1.87", "78 InGa2 78 1.1 2.22 1.79", "79 In3Ga 79 0.4 2.67 2.67", "80 In3Ga 80 0.6 2.60 2.60", "81 In3 81 0.7 1.99 1.72", "82 In4 82 0.6 1.49 1.31", "83 In4 83 0.7 2.22 2.22", "84 In3 84 0.6 0.84 0.84", "85 In2Ga 85 1.6 1.20 0.91", "86 In4 156 2.6 1.97 2.18", "87 In2Ga 87 0.6 2.92 2.78", "88 In3Ga 88 1.3 1.94 1.94", "89 InGa2 89 0.8 1.31 1.31", "90 In2Ga 90 0.7 2.38 2.01", "91 In3 152 3.1 0.61 1.92", "92 In3Ga 92 1.0 1.65 1.08", "93 In4 93 0.8 1.56 0.70", "94 InGa2 94 1.2 2.70 2.23", "95 In2Ga2 95 1.0 1.51 1.51", "96 In3Ga 96 1.0 2.38 2.38", "97 In4 97 1.2 1.38 1.03", "98 In2Ga 152 2.6 0.61 1.70", "99 In3 99 0.7 1.64 1.20", "100 In2Ga 100 1.4 1.86 1.82", "101 In2Ga2 101 0.8 2.13 2.13", "102 In2Ga 102 1.5 0.68 0.68", "103 In4 163 2.0 0.44 1.29", "104 In4 104 0.8 1.91 1.91", "105 InGa2 105 1.0 3.18 3.18", "106 In3 106 0.8 2.25 2.20", "107 In3 107 0.9 0.99 0.90", "108 In2Ga 108 1.9 1.19 1.19", "109 In2Ga 109 1.6 2.98 2.98", "110 In4 163 1.6 0.44 0.78", "111 In4 111 0.4 2.80 2.80", "112 In4 112 0.5 1.67 1.62", "113 InGa2 161 1.7 1.55 none", "114 In4 154 1.6 0.97 none", "115 InGa2 115 1.2 2.10 1.44", "116 In4 116 0.6 2.16 2.14", "117 In3 117 1.0 1.61 1.61", "118 In3Ga 118 0.8 2.70 2.69", "119 In2Ga 119 1.1 2.44 2.39", "120 In3Ga 120 1.0 1.09 0.60", "121 In3Ga 121 1.4 1.44 1.11", "122 In4 122 0.8 1.76 1.24", "123 In3 123 0.3 1.45 1.45", "124 In4 124 0.6 2.11 1.98", "125 In3Ga 125 1.0 1.75 1.63", "126 In4 126 0.5 2.61 2.61", "127 In3 74 2.0 0.70 2.25", "128 In3Ga 128 1.1 1.08 0.95", "129 In2Ga2 129 1.2 2.26 1.92", "130 In3Ga 165 2.5 1.58 none", "131 In4 163 2.8 0.44 none", "132 In2Ga2 132 0.9 3.54 3.54", "133 In4 133 1.0 1.77 1.69", "134 In4 134 0.6 1.51 1.05", "135 In2Ga 135 1.2 2.65 2.65", "136 In2Ga 136 0.7 2.05 2.05", "137 In2Ga2 137 0.7 1.50 1.36", "138 In2Ga 161 2.1 1.34 2.23", "139 In4 139 0.5 1.52 1.25", "140 InGa2 140 0.9 1.82 1.44", "141 In2Ga 141 0.8 2.54 2.54", "142 In3 142 0.5 2.30 2.19", "143 In3Ga 143 1.3 1.94 1.71", "144 In2Ga 144 0.7 1.90 1.46", "145 In4 145 0.5 2.42 2.42", "146 In4 146 0.5 2.20 2.20", "147 In4 147 0.7 2.56 2.16", "148 In3 148 0.5 2.77 2.77", "149 In2Ga2 149 1.2 1.94 1.45", "150 In3 150 1.0 1.70 1.45", "151 In2Ga 151 0.8 2.18 1.90", "152 In3Ga 152 0.6 0.61 0.61", "153 In4 153 0.9 1.74 1.74", "154 In4 154 1.1 0.22 0.21", "155 In2Ga 155 1.0 2.86 2.67", "156 In4 156 0.4 1.97 1.68", "157 In3Ga 157 1.5 1.61 1.61", "158 In2Ga 158 1.0 1.90 1.90", "159 In3Ga2 159 0.6 2.53 2.53", "160 In2Ga2 160 0.8 1.55 1.40", "161 In3Ga 161 0.5 1.34 1.34", "162 In3Ga 162 0.3 2.47 1.90", "163 In4 163 1.1 0.44 0.00", "164 In3 164 0.4 3.08 3.08", "165 InGa2 165 0.7 1.58 1.35", "166 In3 166 1.0 1.92 1.92", "167 In3Ga 167 0.4 2.08 0.84", "168 In3Ga 168 0.5 1.86 1.86", "169 InGa2 169 0.7 2.05 0.80", "170 In3Ga 170 1.1 2.77 2.77", "171 In4 171 1.4 2.44 2.44", "172 In3Ga 172 1.0 0.79 0.65", "173 In2Ga 173 0.8 2.28 1.78", "174 In4 174 1.3 0.93 0.88", "175 InGa2 175 1.4 1.50 1.48", "176 In4 176 0.6 2.42 2.15", "177 In2Ga 177 1.2 1.66 1.66", "178 In3 178 0.9 1.88 1.84", "179 In3Ga 179 1.0 1.96 1.96"], "after_a_plain_relaxation": {"mean_eV": 1.81, "standard_deviation_eV": 0.69, "mean_by_metals_eV": {"In4": "1.66 at 30 sites", "In3": "1.72 at 15 sites", "In3Ga": "1.83 at 24 sites", "InGa2": "1.90 at 11 sites", "In2Ga": "1.92 at 20 sites", "In2Ga2": "2.06 at 7 sites"}}}, "cell's_gap_eV": {"r²SCAN": 1.27, "HSE06": 2.28, "DD-PBE0": 3.02, "HISS": 3.25, "HSE06, relaxed": 2.34}, "lowest_at_charge_+2": [{"site": "O 163 (In4)", "its_metals_in_the_perfect_film_(and_how_many_O_each_has)": "In at 2.10 Å (5 O), In at 2.29 Å (6 O), In at 2.31 Å (6 O), In at 2.33 Å (6 O)", "film's_change": {"furthest_move": "O by 1.16 Å", "move_over_0.5_Å": "6 O, 5 In and 1 Ga", "bonds_broken": "6 In–O and 3 Ga–O", "bonds_made": "7 In–O"}, "atoms_within_3.5_Å_xyz": "O -1.00 0.29 1.25; O -0.37 0.03 -1.94; In -2.22 0.07 -0.78; In 1.42 -1.02 -1.66; O 1.96 1.36 -1.18; In 0.04 2.11 -1.74; In 0.52 -0.50 2.65; In -0.54 2.32 1.73; O -2.19 -2.02 -0.29; O -1.99 2.21 -1.10; O 1.33 1.51 2.46; O 1.08 -3.00 -0.48; O -0.65 -2.26 2.35; O 0.48 3.30 0.18; In -2.49 -1.36 1.76; O 2.28 -1.50 2.11; O 3.24 -1.04 -0.66", "formation_energy_eV": {"r²SCAN": 1.07, "HSE06": 1.25, "DD-PBE0": 1.92, "HISS": 2.38, "HSE06, relaxed": 1.26}}, {"site": "O 163 (In4)", "its_metals_in_the_perfect_film_(and_how_many_O_each_has)": "In at 2.10 Å (5 O), In at 2.29 Å (6 O), In at 2.31 Å (6 O), In at 2.33 Å (6 O)", "film's_change": {"furthest_move": "O by 1.08 Å", "move_over_0.5_Å": "5 O and 4 In", "bonds_broken": "4 In–O and 3 Ga–O", "bonds_made": "6 In–O"}, "atoms_within_3.5_Å_xyz": "O -1.06 0.30 1.32; O -0.37 0.03 -1.92; In -2.21 0.10 -0.73; In 1.36 -1.14 -1.72; O 2.00 1.41 -1.15; In 0.07 2.11 -1.71; In 0.55 -0.49 2.62; O -2.18 -2.00 -0.23; In -0.56 2.35 1.74; O -1.97 2.23 -1.10; O 1.30 1.52 2.47; O 1.07 -3.01 -0.44; O -0.70 -2.22 2.39; O 0.49 3.31 0.20; O 3.16 -1.04 -0.74; In -2.59 -1.34 1.87; O 2.34 -1.48 2.12; In 2.44 2.41 0.70", "formation_energy_eV": {"r²SCAN": 1.15, "HSE06": 1.25, "DD-PBE0": 1.91, "HISS": 2.29, "HSE06, relaxed": 1.29}}, {"site": "O 154 (In4)", "its_metals_in_the_perfect_film_(and_how_many_O_each_has)": "In at 2.11 Å (6 O), In at 2.14 Å (5 O), In at 2.15 Å (6 O), In at 2.58 Å (7 O)", "film's_change": {"furthest_move": "In by 1.17 Å", "move_over_0.5_Å": "6 In, 2 Ga and 9 O", "bonds_broken": "8 In–O and 5 Ga–O", "bonds_made": "11 In–O and 2 Ga–O"}, "atoms_within_3.5_Å_xyz": "O -1.92 -0.73 -0.50; O 0.57 1.29 -1.63; In 1.06 1.91 0.41; In -1.60 1.10 -1.41; O 0.70 -1.88 -1.70; O 2.58 0.44 0.32; In 2.14 -0.08 -1.75; O 0.14 1.80 2.29; O -1.12 2.71 -0.07; Ga -2.74 -0.54 1.14; O -1.54 -0.92 2.43; In 0.01 -2.73 1.88; In -1.34 -2.82 -1.32; O 1.07 -1.28 2.95; O 1.89 -2.74 0.84", "formation_energy_eV": {"r²SCAN": 1.27, "HSE06": 1.29, "DD-PBE0": 1.95, "HISS": 2.2, "HSE06, relaxed": 1.37}}], "lowest_at_charge_0,_from_226_starts": [{"site": "O 84 (In3)", "trapped_electrons": {"of_the_highest_filled_level": "In with 3 O has 21% (and gains 0.73 e), In with 4 O has 13% (and gains 0.41 e)", "closest_of_those_metals": "In–In at 2.78 Å, against 3.12 in the perfect film"}, "film's_change": {"furthest_move": "O by 0.86 Å", "move_over_0.5_Å": "2 O and 1 In", "bonds_broken": "3 In–O", "bonds_made": "3 In–O"}, "atoms_within_3.5_Å_xyz": "In -1.49 0.24 -0.76; In -0.24 -1.56 0.94; O -0.33 -0.17 -2.50; O -0.87 2.36 -0.37; In 2.07 1.52 0.02; O 2.49 -0.16 1.29; O -0.67 -0.41 2.79; O 1.12 -2.67 -0.21; O 1.09 2.11 1.76; O 2.64 -0.13 -1.53; Ga 1.36 0.43 -2.73; O 1.51 2.19 -1.89; In 2.99 -1.76 -0.18; O -1.90 -2.79 0.83", "formation_energy_eV": {"r²SCAN": 2.76, "HSE06": 2.41, "DD-PBE0": 2.43, "HISS": 2.7, "HSE06, relaxed": 2.41}}, {"site": "O 73 (InGa2)", "trapped_electrons": {"of_the_highest_filled_level": "Ga with 3 O has 21% (and gains 0.62 e), In with 4 O has 17% (and gains 0.54 e)", "closest_of_those_metals": "Ga–In at 2.58 Å, against 3.25 in the perfect film"}, "film's_change": {"furthest_move": "In by 0.86 Å", "move_over_0.5_Å": "1 In, 3 O and 1 Ga", "bonds_broken": "4 In–O and 2 Ga–O", "bonds_made": "3 In–O"}, "atoms_within_3.5_Å_xyz": "Ga 0.13 0.54 1.28; O -1.46 -0.40 1.35; In 1.50 1.22 -0.81; Ga -1.88 -1.36 -0.17; O -0.71 -1.99 -1.41; O -1.68 2.33 -0.52; O 1.23 -0.06 2.65; O 1.53 -2.47 0.78; O -0.62 2.04 2.16; O 1.03 0.80 -2.78; O -3.15 0.00 -0.69; O 3.23 0.60 0.32; In -2.84 1.33 1.10; In -0.17 -0.85 -3.22; In 2.86 -1.12 1.65", "formation_energy_eV": {"r²SCAN": 2.82, "HSE06": 2.61, "DD-PBE0": 2.63, "HISS": 2.95, "HSE06, relaxed": 2.57}}], "level_(+2/0)_from_the_conduction_edge_eV": {"r²SCAN": 0.85, "HSE06": 0.58, "DD-PBE0": 0.26, "HISS": 0.25, "HSE06, relaxed": 0.57}, "methods_agree_on_its_sign": true, "notes": ["The defect was undone at 47 minima of charge +2, and the film gained under 0.05 eV at each.", "At 540 eV, 1 of the search's low minima became the same structure as another, which is counted once."], "run_times": ["rough r²SCAN relaxations of a search, in our DFT code, 14 runs (179 atoms): 259 to 597 s each on 8 vCPUs (AMD EPYC).", "rough r²SCAN relaxations of a search, in our DFT code, 117 runs (179 to 180 atoms): 9 to 59 s each on one H200.", "relaxations with a learned potential, and not DFT, 2 runs (179 atoms): 88 to 91 s each on one shared H100.", "anneals by molecular dynamics, and relaxations with a learned potential, and not DFT, 2 runs (179 atoms): 215 to 282 s each on one shared H100.", "r²SCAN single points at the search's sites, with the search for lower states, in our DFT code, 7 runs (179 atoms): 68 to 107 s each on one H200.", "r²SCAN relaxation and single point, in our DFT code, 10 runs (179 to 180 atoms): 12 to 24 s each on one H200.", "single points in HSE06, DD-PBE0, HISS, with the search for lower states, in our DFT code, 17 runs (179 to 180 atoms): 39 to 66 s each on one H200.", "HSE06 relaxation and single point, in our DFT code, 10 runs (179 to 180 atoms): 21 to 36 s each on one H200.", "single points in r²SCAN, HSE06, DD-PBE0, HISS, with the search for lower states, in our DFT code (180 atoms): 154 s on one H200.", "single points in HSE06, with the search for lower states, in our DFT code (180 atoms): 47 s on one H200.", "the whole cell's rough r²SCAN force constants, by finite differences, in our DFT code, 14 runs (179 atoms): 135 to 210 s each on one H200.", "r²SCAN saddle search and single point, in our DFT code, 7 runs (179 atoms): 13 to 24 s each on one H200.", "HSE06 saddle search and single point, in our DFT code, 7 runs (179 atoms): 30 to 62 s each on one H200.", "the molecule O₂ in each method, in our DFT code (2 atoms): 43 s on one H200."]}